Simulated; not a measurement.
{"property": "binding energies and charge levels of a defect pair", "host": "4H-SiC", "formula": "SiC", "space_group": "P6_3mc", "defect": "N on a site of C next to a vacancy of C", "symbol": "N_C–v_C", "method": "The defects' values and the gaps are calculated by DFT, and not measured. The main ones are the hybrid HSE06's, with r²SCAN's beside them where those were obtained. The program is the DFT code, a plane-wave PAW code, at 420 eV, with one mean-value k-point in each supercell. In every functional the cell is held at r²SCAN's lattice, and the host's sites and the distances between them are r²SCAN's. At each charge r²SCAN relaxed many starts in the small cell (sites, bonds made or broken, spins and random moves), and the best of those in the main cell. HSE06 then relaxed the best few at the charges that might be stable, with further starts where a carrier might settle on one atom. In the main cell the lowest states' energies add r²SCAN's change from that k-point to a 2×2×2 mesh. Charged cells have Kumagai and Oba's correction (Phys. Rev. B 89, 195205), by our own code, with the static permittivity. Band edges are the perfect crystal's in the same functional, a hybrid's from a coarse mesh plus r²SCAN's change to a fine one, and they aren't shifted to the measured gap. As a check of the size, r²SCAN's lowest structures were relaxed again in the large cell. There is no spin–orbit coupling, dispersion term or vibrational energy. Each run's spin is collinear and fixed. Open shells with no net spin were tried only on dangling bonds in a covalent crystal, or where some moments had turned over by themselves. Holes on separate anions were mostly tried only with parallel spins, so their net spin is undecided.", "known_error": "Against 60 measured levels of pairs, most of them in Si and none a deep one in an oxide, this method's HSE06 missed by 0.09 eV on average and by at most 0.42, so close levels or spins may be in the wrong order, and 14 of the 60 came out metastable or at or beyond a band's edge. Against 18 measured binding energies HSE06 missed by 0.21 eV on average and by at most 0.74, nearly always binding too strongly. Other functionals' values weren't checked against measurements. Levels in wide-gap oxides and nitrides are probably less sure, since they move with the share of exact exchange. The large cell moved about 95% of r²SCAN's levels and bindings by 0.09 eV or less, though it tends to move a layered host's further. Searching 61 defects again, with three times the random moves, found a lower state in HSE06 for 5 of them, by 0.2 to 0.5 eV, and at 7 of 183 stable charges.", "definitions": "The two parts are nearest neighbours of their kinds of site, and an interstitial lies beside its partner or on an atom beside it. A binding energy is the separate parts' energy less the pair's, so it's positive where they attract. At a fixed charge the parts share it in the cheapest way that their counted states allow, which may leave a hole (h⁺) or an electron (e⁻) to the crystal. At a given Fermi level each has its own stable charge, and electrons come and go at that level. A neutral defect is the lowest of its neutral state and its charged ones with their carriers given to the crystal, at the band's edge or self-trapped. Each charge has the lowest sites, shape and spin that were found for it, so a level may join states on unlike sites. Levels are thermodynamic. Stable charges, structures and unlabelled values are HSE06's. A level at or just beyond an edge is of a localised state, and may lie inside the real gap, above all where HSE06's is too narrow. Another functional's values are for the same charges, from its own valence band, and may lie outside its own gap. They're left out where no such state was obtained in it, or its lowest isn't counted. A state isn't counted if a carrier has over 30% of its weight spread on the far half of the atoms, so shallow, hydrogen-like levels are missing, and such a donor or acceptor shows as charged across the gap. Nor is one in which the host breaks down at an extreme charge, by joining its anions with more holes than the parts bring or by further atoms leaving their sites, though most that have a milder charge's shape do count, as do most pairs with v_O at +2. Such states weren't searched in full. A state's energy is its cell's less the perfect cell's, with its electrons exchanged at the valence band's top and no reservoir for its atoms. Its nearest atoms are in Å from its middle. An atom's moment is the spin in its share of the cell, which can be a neighbour's dangling bond's. A small v is a vacancy.", "notes_with_values_in_HSE06_unless_they_name_another_method": [], "band_gap_eV": {"HSE06": 3.14, "r2SCAN": 2.6}, "binding_energies": {"at_fixed_charge": [{"reaction": "N_C(+1) + v_C(+2) → N_C–v_C(+3)", "binding_eV": {"HSE06": -0.87, "r2SCAN": -0.87, "r2SCAN_in_the_large_cell": -0.88}}, {"reaction": "N_C(+1) + v_C(+1) → N_C–v_C(+2)", "binding_eV": {"HSE06": -0.34, "r2SCAN": -0.34, "r2SCAN_in_the_large_cell": -0.33}}, {"reaction": "N_C(+1) + v_C(0) → N_C–v_C(+1)", "binding_eV": {"HSE06": 0.15, "r2SCAN": 0.15, "r2SCAN_in_the_large_cell": 0.15}}, {"reaction": "N_C(+1) + v_C(-1) → N_C–v_C(0)", "binding_eV": {"HSE06": 1.13, "r2SCAN": 1.12, "r2SCAN_in_the_large_cell": 1.12}}, {"reaction": "N_C(+1) + v_C(-2) → N_C–v_C(-1)", "binding_eV": {"HSE06": 1.76, "r2SCAN": 1.75, "r2SCAN_in_the_large_cell": 1.75}}], "by_fermi_level_in_HSE06": [{"fermi_level": "the valence band's top", "reaction": "N_C(+1) + v_C(+2) → N_C–v_C(+3)", "binding_eV": {"HSE06": -0.87}}, {"fermi_level": "mid-gap", "reaction": "N_C(+1) + v_C(+2) + 2 e⁻ → N_C–v_C(+1)", "binding_eV": {"HSE06": -0.12}}, {"fermi_level": "the conduction band's bottom", "reaction": "N_C(+1) + v_C(-2) → N_C–v_C(-1)", "binding_eV": {"HSE06": 1.76}}], "between_neutral_defects_in_HSE06": {"binding_eV": {"HSE06": 1.55}, "with_their_carriers_in_the_crystal": ["N_C(+1)"]}, "further_apart_in_r2SCAN": {"charge": 1, "about": "Some pairings beyond nearest neighbours, on the nearest pair's kinds of site, each relaxed once at its spin, with no search. A negative energy means that it's bound more strongly.", "pairings": [{"sites_apart_Å": 4.35, "energy_above_the_nearest_pair_eV": {"r2SCAN": 0.09}}, {"sites_apart_Å": 4.36, "energy_above_the_nearest_pair_eV": {"r2SCAN": 0.12}}]}}, "stable_charges_in_HSE06": [3, 2, 1, 0, -1], "charge_transition_levels": [{"transition": "(+3/+2)", "above_valence_band_eV": {"HSE06": 1.13, "r2SCAN": 0.67, "r2SCAN_in_the_large_cell": 0.66}, "below_conduction_band_in_HSE06_eV": 2.01}, {"transition": "(+2/+1)", "above_valence_band_eV": {"HSE06": 1.26, "r2SCAN": 0.95, "r2SCAN_in_the_large_cell": 0.94}, "below_conduction_band_in_HSE06_eV": 1.88}, {"transition": "(+1/0)", "above_valence_band_eV": {"HSE06": 1.74, "r2SCAN": 1.26, "r2SCAN_in_the_large_cell": 1.3}, "below_conduction_band_in_HSE06_eV": 1.4}, {"transition": "(0/-1)", "above_valence_band_eV": {"HSE06": 2.1, "r2SCAN": 1.73, "r2SCAN_in_the_large_cell": 1.7}, "below_conduction_band_in_HSE06_eV": 1.04}], "parts_alone": {"N_C": {"stable_charges_in_HSE06": [1], "charge_transition_levels": []}, "v_C": {"stable_charges_in_HSE06": [2, 1, 0, -1, -2], "charge_transition_levels": [{"transition": "(+2/+1)", "above_valence_band_eV": {"HSE06": 1.66, "r2SCAN": 1.21, "r2SCAN_in_the_large_cell": 1.21}, "below_conduction_band_in_HSE06_eV": 1.48}, {"transition": "(+1/0)", "above_valence_band_eV": {"HSE06": 1.75, "r2SCAN": 1.45, "r2SCAN_in_the_large_cell": 1.42}, "below_conduction_band_in_HSE06_eV": 1.39}, {"transition": "(0/-1)", "above_valence_band_eV": {"HSE06": 2.72, "r2SCAN": 2.23, "r2SCAN_in_the_large_cell": 2.26}, "below_conduction_band_in_HSE06_eV": 0.42}, {"transition": "(-1/-2)", "above_valence_band_eV": {"HSE06": 2.74, "r2SCAN": 2.35, "r2SCAN_in_the_large_cell": 2.34}, "below_conduction_band_in_HSE06_eV": 0.4}]}}, "states": [{"method": "HSE06, with r²SCAN's change to the finer mesh in its energy", "charge": 3, "stable_for_fermi_levels_eV": [0.0, 1.13], "net_spin_μB": 0, "structure": "One N lies on a 4-fold site of C, with 4 Si at 1.87 to 1.93 Å. A 4-fold site of C is empty, 3.08 Å from the N.", "energy_eV": {"HSE06": 117.774}, "of_which_Kumagai_Oba_correction_eV": 1.251, "nearest_atoms": ["N 0.77 0.44 1.26", "Si 0.79 0.46 -0.61", "Si -0.78 -0.45 1.91", "Si 0.77 2.26 1.90", "Si 2.34 -0.46 1.90", "Si -2.40 0.52 -0.58", "Si -0.75 -2.34 -0.58", "Si -0.77 -0.44 -3.45"], "next_state_found": {"method": "HSE06, with r²SCAN's change to the finer mesh in its energy", "higher_by_eV": {"HSE06": 0.07}, "net_spin_μB": 0, "structure": "One N lies on a 4-fold site of C, with 4 Si at 1.87 to 1.94 Å. A 4-fold site of C is empty, 3.07 Å from the N."}}, {"method": "HSE06, with r²SCAN's change to the finer mesh in its energy", "charge": 2, "stable_for_fermi_levels_eV": [1.13, 1.26], "net_spin_μB": 1, "structure": "One N lies on a 4-fold site of C, with 4 Si at 1.87 to 1.90 Å. A 4-fold site of C is empty, 3.16 Å from the N. Its largest moments, in μB, are 0.34 on Si and 0.17 on Si.", "energy_eV": {"HSE06": 118.902}, "of_which_Kumagai_Oba_correction_eV": 0.544, "nearest_atoms": ["N 0.00 -0.91 -1.29", "Si -0.06 0.85 -0.65", "Si 0.00 -0.88 -3.18", "Si -1.55 -1.77 -0.62", "Si 1.56 -1.77 -0.62", "Si -1.56 0.01 1.90", "Si 1.58 0.04 1.98", "Si 0.03 2.75 2.01"], "next_state_found": {"method": "HSE06, with r²SCAN's change to the finer mesh in its energy", "higher_by_eV": {"HSE06": 0.05}, "net_spin_μB": 1, "structure": "One N lies on a 4-fold site of C, with 4 Si at 1.87 to 1.90 Å. A 4-fold site of C is empty, 3.18 Å from the N. Its largest moments, in μB, are 0.36 on Si, 0.13 on Si and 0.12 on Si."}}, {"method": "HSE06, with r²SCAN's change to the finer mesh in its energy", "charge": 1, "stable_for_fermi_levels_eV": [1.26, 1.74], "net_spin_μB": 0, "structure": "One N lies on a 4-fold site of C, with 4 Si at 1.88 to 1.89 Å. A 4-fold site of C is empty, 3.17 Å from the N.", "energy_eV": {"HSE06": 120.159}, "of_which_Kumagai_Oba_correction_eV": 0.119, "nearest_atoms": ["N -0.01 -0.92 -1.29", "Si -1.51 0.03 1.69", "Si -0.19 0.80 -0.53", "Si 1.56 0.20 2.01", "Si 0.01 -0.87 -3.16", "Si 0.15 2.65 2.01", "Si -1.56 -1.79 -0.63", "Si 1.55 -1.74 -0.60"], "next_state_found": {"method": "HSE06, with r²SCAN's change to the finer mesh in its energy", "higher_by_eV": {"HSE06": 0.02}, "net_spin_μB": 0, "structure": "One N lies on a 4-fold site of C, with 4 Si at 1.88 to 1.90 Å. A 4-fold site of C is empty, 3.15 Å from the N."}}, {"method": "HSE06, with r²SCAN's change to the finer mesh in its energy", "charge": 0, "stable_for_fermi_levels_eV": [1.74, 2.1], "net_spin_μB": 1, "structure": "One N lies on a 4-fold site of C, with 3 Si at 1.79 to 1.80 Å. A 4-fold site of C is empty, 3.25 Å from the N. Of the host's other atoms, these have drawn together: Si–Si from 3.08 to 2.37 Å. Its largest moments, in μB, are 0.23 on Si, 0.22 on Si and 0.11 on Si.", "energy_eV": {"HSE06": 121.904}, "of_which_Kumagai_Oba_correction_eV": 0, "nearest_atoms": ["N -0.76 -0.44 1.37", "Si -0.31 -0.17 -1.23", "Si 0.74 0.43 1.83", "Si -2.27 0.43 1.80", "Si -0.77 -2.18 1.80", "Si 0.67 2.20 -0.66", "Si 2.24 -0.52 -0.66", "Si 0.62 0.36 -3.34"], "next_state_found": {"method": "HSE06, with r²SCAN's change to the finer mesh in its energy", "higher_by_eV": {"HSE06": 0.04}, "net_spin_μB": 1, "structure": "One N lies on a 4-fold site of C, with 3 Si at 1.79 Å. A 4-fold site of C is empty, 3.29 Å from the N. Of the host's other atoms, these have drawn together: Si–Si from 3.08 to 2.35 Å. Its largest moments, in μB, are 0.28 on Si, 0.19 on Si and 0.10 on Si."}}, {"method": "HSE06, with r²SCAN's change to the finer mesh in its energy", "charge": -1, "stable_for_fermi_levels_eV": [2.1, 3.14], "net_spin_μB": 0, "structure": "One N lies on a 4-fold site of C, with 3 Si at 1.79 Å. A 4-fold site of C is empty, 3.26 Å from the N. Of the host's other atoms, these have drawn together: Si–Si from 3.08 to 2.43 Å, Si–Si from 3.08 to 2.32 Å and Si–Si from 3.08 to 2.43 Å.", "energy_eV": {"HSE06": 124.005}, "of_which_Kumagai_Oba_correction_eV": 0.222, "nearest_atoms": ["N -0.76 -0.44 1.37", "Si -0.16 -0.09 -1.20", "Si 0.74 0.43 1.81", "Si -2.27 0.43 1.79", "Si -0.76 -2.18 1.79", "Si 2.18 -0.56 -0.70", "Si 0.61 2.17 -0.70", "Si 0.65 0.38 -3.32"], "next_state_found": {"method": "HSE06, with r²SCAN's change to the finer mesh in its energy", "higher_by_eV": {"HSE06": 0.03}, "net_spin_μB": 0, "structure": "One N lies on a 4-fold site of C, with 3 Si at 1.79 Å. A 4-fold site of C is empty, 3.28 Å from the N. Of the host's other atoms, these have drawn together: Si–Si from 3.08 to 2.31 Å, Si–Si from 3.08 to 2.48 Å and Si–Si from 3.08 to 2.42 Å."}}, {"method": "HSE06, with r²SCAN's change to the finer mesh in its energy", "charge": -2, "stable_for_fermi_levels_eV": null, "net_spin_μB": 1, "structure": "One N lies 0.31 Å from a 4-fold site of C, with 3 Si at 1.77 to 1.78 Å. A 4-fold site of C is empty, 3.34 Å from the N. Of the host's other atoms, these have drawn together: Si–Si from 3.08 to 2.43 Å, Si–Si from 3.08 to 2.31 Å and Si–Si from 3.08 to 2.42 Å. Its largest moments, in μB, are 0.17 on Si, 0.12 on Si and 0.11 on Si.", "energy_eV": {"HSE06": 127.515}, "of_which_Kumagai_Oba_correction_eV": 0.757}, {"method": "HSE06, with r²SCAN's change to the finer mesh in its energy", "charge": -3, "stable_for_fermi_levels_eV": null, "net_spin_μB": 0, "structure": "One N lies 0.35 Å from a 4-fold site of C, with 3 Si at 1.75 to 1.78 Å. A 4-fold site of C is empty, 3.38 Å from the N. Of the host's other atoms, these have drawn together: Si–Si from 3.08 to 2.47 Å, Si–Si from 3.08 to 2.32 Å and Si–Si from 3.08 to 2.47 Å.", "energy_eV": {"HSE06": 131.215}, "of_which_Kumagai_Oba_correction_eV": 1.592}], "search": {"charges_tried": [-3, -2, -1, 0, 1, 2, 3, 4, 5], "r2SCAN_relaxations_in_the_small_cell": 524, "r2SCAN_relaxations_in_the_main_cell": 88, "HSE06_relaxations": 29}, "host_crystal": {"lattice": "relaxed in r²SCAN", "primitive_cell_Å": ["3.0775 0.0000 0.0000", "-1.5388 2.6652 0.0000", "0.0000 0.0000 10.0765"], "atoms_Å": ["Si 0.0000 0.0000 10.0762", "Si 0.0000 0.0000 5.0380", "Si 0.0000 1.7768 2.5194", "Si 1.5388 0.8884 7.5577", "C 0.0000 0.0000 1.8885", "C 0.0000 0.0000 6.9268", "C 0.0000 1.7768 4.4143", "C 1.5388 0.8884 9.4526"], "static_permittivity_in_r2SCAN_xx_yy_zz": [9.7, 9.7, 10.4], "supercells": {"small": {"atoms": 96, "nearest_image_Å": 10.7}, "main": {"atoms": 160, "nearest_image_Å": 12.3, "matrix": [[0, 4, 0], [2, -1, -1], [-5, -2, 0]], "k_point": [0.188, 0.145, 0.25]}, "large": {"atoms": 320, "nearest_image_Å": 15.9}}}, "run_times": ["search of many r²SCAN relaxations, four at a time, in the small cell, 14 runs (95 to 96 atoms): 585 to 1,206 s each on 16 vCPUs (AMD EPYC).", "r²SCAN relaxation, in the main cell, 92 runs: 27 to 204 s each on 8 vCPUs (AMD EPYC).", "HSE06 band edges, in the primitive cell (8 atoms): 8 s on 32 vCPUs (AMD EPYC).", "r²SCAN band edges, in the primitive cell, 2 runs (8 atoms): 6 to 10 s each on 32 vCPUs (AMD EPYC).", "HSE06 relaxation, in the main cell, 30 runs: 5 to 15 s each on one H100.", "r²SCAN single point, in the main cell on 2×2×2 k-points, 44 runs: 25 to 102 s each on 16 vCPUs (AMD EPYC).", "r²SCAN single point, in the main cell, 19 runs: 19 to 47 s each on 8 vCPUs (AMD EPYC).", "r²SCAN relaxation, in the large cell: 31 s on 32 vCPUs (AMD EPYC).", "r²SCAN relaxation, in the large cell, 5 runs: 4 to 7 s each on one H100."]}